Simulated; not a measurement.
{"formula": "Sr3LaMn4O12", "space_group": "P-42m", "property": "plasma frequency and Fermi velocity", "method": {"name": "r²SCAN+U (U = 1.7 eV on Mn)", "program": "The DFT code and BoltzTraP2 26.3.1", "known_error": "In our tests on 28 metals, its plasma frequencies missed the measured ones by 13% in the median and were mostly too high, most of all in the magnets Fe and FeSn, at 1.7 and 2.6 times the measured."}, "notes": ["BoltzTraP2 interpolated the bands from 100 irreducible k-points. The sums over the Fermi surface are at 300 K, without spin–orbit coupling. The plasma frequency is Drude's, unscreened. All electrons are taken to have one mean free path λ, which isn't calculated. Correlations that make electrons heavier are left out.", "These figures depend on the U, and this method can leave a real Mott insulator metallic.", "These are the figures of the magnetic order that is given, and can change much with that order.", "The remaining notes are on the crystal's structure and ground state.", "r²SCAN+U can choose the wrong magnetic order, or give one to a crystal that really has none."], "caution": "The crystal's structure or ground state is in some doubt; see the notes after the results.", "structure": {"cell": {"a": 5.404, "c": 7.729}, "sites": [["Sr", "1a", 0, 0, 0], ["Sr", "1b", 0.5, 0.5, 0.5], ["Sr", "1c", 0, 0, 0.5], ["La", "1d", 0.5, 0.5, 0], ["Mn", "4m", 0, 0.5, 0.2518], ["O", "2e", 0.5, 0, 0], ["O", "2f", 0.5, 0, 0.5], ["O", "4n", 0.2306, 0.2306, 0.2464], ["O", "4n", 0.2757, 0.2757, 0.7563]], "relaxed_in": "r²SCAN+U (U = 1.7 eV on Mn)", "starting_structure": "a calculated one from the Alexandria database"}, "values": {"plasma_frequency_eV": 2.81, "rms_fermi_velocity_1e5_m_per_s": 5.67, "resistivity_times_mean_free_path_1e-16_ohm_m2": 38.0, "lowest_plasma_frequency_eV": 2.42, "highest_plasma_frequency_eV": 3.46, "resistivity_times_mean_free_path_along_best_axis_1e-16_ohm_m2": 26.3, "resistivity_times_mean_free_path_along_worst_axis_1e-16_ohm_m2": 48.9, "spin_polarisation_of_current_percent": 100}, "ground_state": {"method": "r²SCAN+U", "program": "dft", "energy_above_hull_meV_per_atom": 10, "magnetic_order": "ferromagnetic", "kind_of_order_is_decided_in_this_method": false}, "notes_on_the_results": {"notes": ["The plasma frequency is 2.42 eV in the ab plane and 3.46 along c, with a root mean square of 2.81.", "The resistivity times λ is 48.9 × 10⁻¹⁶ Ω m² in the ab plane and 26.3 along c, with a harmonic mean of 38.0.", "The mean plasma frequency is 2.81 eV for the majority spin and 0.00 eV for the minority spin, which add in squares. In these sums the two spins have 0.11 and 0.00 states per eV and atom. With one relaxation time, the current's spin polarisation is 100%, in favour of the majority spin.", "The remaining notes are on the crystal's structure and ground state.", "The magnetic order is undecided, since the lowest states are too close to rank with confidence.", "The crystal comes out as a metal with its U, which suits insulators: a U favours moments, and an order of charges or orbitals that would open a gap can be missed."]}, "run_times": {"this_property": ["r²SCAN+U single point with band energies, 3 runs (20 atoms, 392 k-points, spin-polarised): from 34 s (bands at 48 k-points) to 2.1 min (bands at 320 k-points) on 16 vCPUs (AMD EPYC), summing to 3.4 min.", "BoltzTraP2, band interpolation and Boltzmann transport, 2 runs (20 atoms, 4 bands): 4 s (48 irreducible k-points) and 4 s (100 irreducible k-points) on 4 vCPUs (AMD EPYC).", "Together these used 54 vCPU-minutes."]}}